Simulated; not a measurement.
{"formula": "Pd6BiSb2", "space_group": "P-62m", "property": "Mössbauer parameters", "of": {"nucleus": "121Sb"}, "method": {"name": "r²SCAN", "program": "dft", "known_error": "In our tests its isomer shifts missed 16 measured ones by 0.5 mm/s on average, and its quadrupole couplings missed 83 measured ones of various elements, three of them Sb's, by 10% in the median."}, "notes": ["The parameters are for atoms at rest. Velocities are for the γ ray of 37.13 keV. The coupling is eQVzz, for the ground level's tabulated quadrupole moment Q of −543 mb (Stone, IAEA, INDC(NDS)-0833, 2021).", "The isomer shift is against InSb, from the density at the nucleus by a straight line that is fitted to the measured shifts of 16 sites. In our tests that line put InSb itself at +0.47 mm/s, and not at zero. How well it ranks similar crystals hasn't been tested.", "Spin–orbit coupling is left out, which can move the gradients at and beside Bi and Sb. In our tests it moved some heavy elements' by next to nothing, and Bi's in Bi₂Se₃ by over half."], "values": {"sites": {"Sb": {"isomer_shift_mm_per_s": 0.35, "quadrupole_coupling_mm_per_s": -8.31, "Vzz_1e21_V_per_m2": 18.9, "asymmetry": 0, "Vzz_axis": "along c"}}}, "structure": {"cell": {"a": 7.568, "c": 3.24}, "sites": [["Pd", "3f", 0.3738, 0, 0], ["Pd", "3g", 0.6936, 0, 0.5], ["Bi", "1a", 0, 0, 0], ["Sb", "2d", "1/3", "2/3", 0.5]], "relaxed_in": "r²SCAN", "starting_structure": "a calculated one from the Alexandria database"}, "ground_state": {"method": "r²SCAN", "program": "dft", "energy_above_hull_meV_per_atom": 92, "magnetic_order": "none"}, "notes_on_the_results": {"notes": ["By Löwdin's projections, Sb's valence shell holds 1.61 s and 3.31 p electrons, of which the p orbital along the axis of Vzz holds 0.98 electrons, and the two across it 1.16 each on average. These counts move charge from anions to cations, so they compare only between sites with like neighbours, and to about 0.03 electron. In our tests an imbalance of under 0.2 electron followed the gradient poorly. In a few test crystals an s electron was worth about −19 mm/s of shift, and a p electron +1."]}, "run_times": {"this_property": ["r²SCAN single point with electric field gradients (9 atoms, 3,025 k-points): 36 s on 16 vCPUs (Intel Xeon).", "r²SCAN single point with electric field gradients (9 atoms, 1,620 k-points): 85 s on 4 vCPUs (Intel Xeon).", "r²SCAN single point (9 atoms, 735 k-points): 63 s on 4 vCPUs (Intel Xeon).", "Together these used 19 vCPU-minutes."]}}